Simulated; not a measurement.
{"formula": "Sr3GeO", "space_group": "Pnma", "property": "point defect", "of": {"defect": "interstitial Ge"}, "method": {"name": "r²SCAN+rVV10 supercell at one k-point, searched from several starting structures in PBEsol, corrected for its size, and set against HSE06's band edges", "program": "VASP 6.6.1, with our DFT code for the band edges and the permittivity, and pydefect 0.10.1 for the correction", "known_error": "This sort of defect wasn't checked systematically, but donors' levels deeper than 0.1 eV were 0.4 eV from measured ones on average, and anion vacancies' 0.6 eV; formation energies were 0.5 eV off for Schottky and Frenkel pairs, nearly all in halides, and a like calculation of neutral oxygen vacancies was 0.8 eV off."}, "notes": ["Charges from +4 to −2 were calculated, in a supercell of 60 atoms whose images lie 10.1 Å apart. There, at one mean-value k-point, away from Γ, VASP relaxed 39 defect structures with PBEsol, and then, with r²SCAN+rVV10, the best at each charge that the defect held. A relaxation stops, often at its first step in the second functional, once it is predicted to gain under 4 meV more in the first or 8 meV in the second, and that gain is counted. One that runs out of steps may have up to 50 meV left. The size correction (after Kumagai and Oba) uses a static permittivity of 25 to 28 by axis.", "Each charge's spin was chosen in PBEsol, at a k-point that splits degenerate levels, so a higher one may be the true one. Only its likeliest places were calculated, so a lower one may have been missed. Only the nearest neighbours are listed, so longer bonds may be left out."], "caution": "Some of these results are doubtful; see the notes after them.", "structure": {"cell": {"a": 7.109, "b": 10.06, "c": 7.109}, "sites": [["Sr", "4c", 0.0073, 0.25, 0.0575], ["Sr", "8d", 0.2234, 0.0298, 0.7231], ["Ge", "4c", 0.4804, 0.25, -0.0045], ["O", "4a", 0, 0, 0]], "relaxed_in": "r²SCAN+rVV10", "starting_structure": "a measured one from the Crystallography Open Database"}, "values": {"stable_charges": null, "transition_levels": null, "formation_energy_with_fermi_level_at_valence_band_top_eV": null, "formation_energy_with_fermi_level_in_mid_gap_eV": null}, "ground_state": {"method": "r²SCAN+rVV10", "program": "our DFT code", "energy_above_hull_meV_per_atom": 0, "magnetic_order": "none"}, "notes_on_the_results": {"notes": ["The band edges are HSE06's, by our DFT code, 0.7 eV apart. Aligned by the mean electrostatic potential, HSE06's valence-band top lies 0.15 eV below r²SCAN+rVV10's, and its conduction-band bottom 0.06 eV above r²SCAN+rVV10's, whose gap is 0.52 eV with the supercell's settings. Unless it is said below, a deep level stays put while those edges move, so its depth changes by that edge's shift.", "The defect's levels aren't settled, since at a charge of +4 the whole cell rearranged. Started from the same rearrangement, the perfect supercell gains nothing that matters in PBEsol, so the rearrangement is the defect's own, and reaches too far for this cell.", "The study goes on without counting those runs of the defect, so none of the numbers below is settled. That leaves no calculated state at a charge of +4, though one there may be stable. It may lie far lower, so any formation energy below may be far too high, and any charge beyond those that were calculated is a guess. As the Fermi level rises through the gap, the defect's charge goes from 0 to −1, then −2. (0/−1) isn't settled: it comes out 0.14 eV above the valence-band top and 0.59 eV below the conduction-band bottom, but would move towards the trapped hole's level by as much as that one is too deep. The crossing (0/−2) doesn't depend on that, and lies 0.34 eV above the valence-band top. (−1/−2) lies 0.53 eV above the valence-band top and 0.20 eV below the conduction-band bottom: its hole traps itself on and around one Ge (one with 8 Sr neighbours). That comes from the closed shell's own orbital, counted from the band edge, which avoids the self-interaction that spreads such a carrier. This level moves with that edge, so HSE06's shift is no part of its depth. In our tests a carrier that spreads this far over its neighbours came out 0.2 to 0.3 eV too deep in a cell of the usual size.", "At a charge of 0, with two unpaired electrons and 56% of the atoms' spin on two Ge, it has 1 Ge at 2.33 Å, and one Ge atom has moved 1.0 Å away from it. At a charge of −2, it has 1 Ge at 2.49 Å and 2 Sr at 2.99 Å, and one Ge atom has moved 1.4 Å away from it. At a charge of −1 the defect has the trapped hole. 26% of its orbital is on one Ge, with 24% on another Ge and 6% on one Sr nearby. The first Ge's 8 bonds to Sr, of 3.01 to 3.25 Å, lengthen by between 0.00 and 0.11 Å.", "Formation energy, not settled: 1.47 eV with the Fermi level in mid-gap (1.69 eV at the valence-band top and 0.91 eV at the conduction-band bottom), under the conditions of growth that favour the defect most, with a chemical potential, counted from the element at 0 K, of −0.86 eV for Ge, in equilibrium with solid SrO from the Materials Project and solid SrGe from the Materials Project. Under the conditions that favour it least, it costs 1.24 eV more.", "At a charge of −1 the defect can capture an electron from the conduction-band bottom, which frees 0.20 eV. Its luminescence isn't settled, since its levels aren't, so these numbers are only for information. The atoms then move, by 2.5 amu^½ Å in mass-weighted distance, and give 0.21 eV to phonons, which is more than that, so it gives off no light. Of that relaxation, 0.08 eV is the correction for the cell's size, mostly for the ions' polarisation beyond it. The motion and its forces are only those within the cell. By the forces that set off that motion, the phonons' mean energy is 30 meV, and so the Huang–Rhys factor is 7.1. The two states' parabolas cross 0.00 eV up, which is the classical barrier to capture without light. Any error in HSE06's gap passes into these energies.", "At a charge of +4 and 0 at least one starting structure didn't settle, or rearranged the whole cell, and is left out.", "The remaining notes are on the crystal's structure and ground state.", "At its size, the gap in r²SCAN+rVV10 is typically 20 to 40% too narrow, by our tests, and can be under half the real one."]}, "run_times": {"this_property": ["Our DFT code, r²SCAN single point, 2 runs (20 atoms): 15 s (24 k-points) and 24 s (72 k-points) on 4 vCPUs (AMD EPYC).", "Our DFT code, r²SCAN single point with band energies (20 atoms, 54 k-points, bands at 74 k-points): 22 s on 16 vCPUs (AMD EPYC).", "Our DFT code, r²SCAN single point with band energies, 2 runs (20 atoms): 18 s (32 k-points, bands at 4 k-points) and 21 s (54 k-points, bands at 5 k-points) on 4 vCPUs (AMD EPYC).", "Our DFT code, HSE06 single point (20 atoms, 32 k-points): 92 s on 32 vCPUs (AMD EPYC).", "Our DFT code, r²SCAN DFPT Γ-point phonons, permittivity and Born charges with their ground state (20 atoms, 72 k-points): 42 min on 16 vCPUs (AMD EPYC).", "Our DFT code, r²SCAN DFPT permittivity and Born charges with their ground state (20 atoms, 294 k-points, further k-points of its own for the field's response): 8.3 min on 16 vCPUs (AMD EPYC).", "pydefect, finite-size charge corrections, 40 runs: 2 to 7 s each on 4 vCPUs (AMD EPYC), summing to 1.9 min.", "Its runs, timed or not, include those on the perfect crystal, and any on an element, but not those behind its hull of competing phases."]}}